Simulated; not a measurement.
{"formula": "SrGa2O4", "space_group": "P2_1/c", "property": "point defect", "of": {"defect": "Sr on Ga's site", "site": ["Ga", "4e", 0.3486, 0.1371, 0.5677]}, "method": {"name": "r²SCAN supercell at one k-point, searched from several starting structures in PBEsol, corrected for its size, and set against HSE06's band edges", "program": "VASP 6.6.1, with our DFT code for the band edges and the permittivity, and pydefect 0.10.1 for the correction"}, "notes": ["The remaining notes are on the crystal's structure and ground state.", "The gap in r²SCAN is typically 20 to 30% too narrow, by our tests."], "caution": "Some of these results are doubtful; see the notes after them.", "values": {"stable_charges": null, "transition_levels": null, "formation_energy_with_fermi_level_at_valence_band_top_eV": null, "formation_energy_with_fermi_level_in_mid_gap_eV": null}, "structure": {"cell": {"a": 8.119, "b": 10.752, "c": 12.002, "beta": 131.05}, "sites": [["Sr", "4e", 0.2035, 0.1532, 0.1994], ["Sr", "4e", 0.2208, 0.6089, 0.2256], ["Ga", "4e", 0.1683, 0.1144, 0.905], ["Ga", "4e", 0.2585, 0.6142, 0.9296], ["Ga", "4e", 0.3486, 0.1371, 0.5677], ["Ga", "4e", 0.4025, 0.6348, 0.593], ["O", "4e", 0.0829, 0.5353, 0.7498], ["O", "4e", 0.1056, 0.2413, 0.4542], ["O", "4e", 0.1852, 0.7164, 0.4163], ["O", "4e", 0.2449, 0.5197, 0.0524], ["O", "4e", 0.3165, 0.0266, 0.0794], ["O", "4e", 0.3144, 0.1165, 0.8355], ["O", "4e", 0.4524, 0.135, 0.472], ["O", "4e", 0.4637, 0.7176, 0.7516]], "relaxed_in": "r²SCAN", "starting_structure": "a calculated one from the Materials Project"}, "ground_state": {"method": "r²SCAN", "program": "our DFT code", "energy_above_hull_meV_per_atom": 0, "magnetic_order": "none"}, "notes_on_the_results": {"notes": ["Charges from +3 to −1 were calculated, in a supercell of 112 atoms whose images lie 12.0 Å apart. There, at one mean-value k-point, away from Γ, VASP relaxed 103 defect structures with PBEsol, and then, with r²SCAN, the best at each charge that the defect held. A relaxation stops, often at its first step in the second functional, once it is predicted to gain under 4 meV more in the first or 8 meV in the second, and that gain is counted. One that runs out of steps may have up to 50 meV left. The size correction (after Kumagai and Oba) uses a static permittivity of 8.9 to 13.2 by axis. Each of three sites of Ga had its own search through the charges. The numbers here are for the site Ga3, on which the defect costs least in PBEsol at a charge of −1. Of the four sites that Ga has, only three were calculated.", "The band edges are HSE06's, by our DFT code, 4.5 eV apart. Aligned by the mean electrostatic potential, HSE06's valence-band top lies 0.80 eV below r²SCAN's, and its conduction-band bottom 0.33 eV above r²SCAN's, whose gap is 3.39 eV with the supercell's settings. Unless it is said below, a deep level stays put while those edges move, so its depth changes by that edge's shift.", "The defect's levels aren't settled, since at a charge of +3 and +1 a run didn't finish or didn't settle.", "The study goes on without counting those runs of the defect, so none of the numbers below is settled. As the Fermi level rises through the gap, the defect's charge goes from +3 to +1, then 0, then −1. (+3/+1) lies 0.45 eV above the valence-band top and 4.08 eV below the conduction-band bottom. It takes more than one electron at once (negative U), and there the charge +2 lies 0.69 eV higher. (+1/0) lies 1.13 eV above the valence-band top and 3.40 eV below the conduction-band bottom. (0/−1) lies 1.43 eV above the valence-band top and 3.09 eV below the conduction-band bottom. A missing state could only deepen the acceptor level.", "At a charge of −1, it has 6 O at 2.37 to 2.82 Å, where Ga had 4 O at 1.82 to 1.86 Å, and lies 0.7 Å off the site, and 3 O atoms have moved 0.6 to 0.7 Å away from the defect's site. At a charge of 0, with one unpaired electron and 69% of the atoms' spin on one O, it has 6 O at 2.35 to 2.82 Å, where Ga had 4 O at 1.82 to 1.86 Å, and lies 0.7 Å off the site. At a charge of +1, it has 7 O at 2.35 to 2.67 Å, where Ga had 4 O at 1.82 to 1.86 Å, and lies 1.1 Å off the site, and one O atom has moved 1.2 Å off its site, and two O have formed a bond of 1.49 Å. At a charge of +3, it has 6 O at 2.34 to 2.68 Å, where Ga had 4 O at 1.82 to 1.86 Å, and lies 0.6 Å off the site, and 3 O atoms have moved 1.6 to 1.7 Å off their sites, and two O have formed a bond of 1.50 Å.", "Formation energy, not settled: 2.09 eV with the Fermi level in mid-gap (0.89 eV at the valence-band top and −0.18 eV at the conduction-band bottom), under the conditions of growth that favour the defect most, with chemical potentials, counted from the elements at 0 K, of −5.22 eV for Sr and −3.80 eV for Ga, in equilibrium with O₂ gas at 1000 K and 1 bar and solid Sr₃Ga₄O₉ from the Materials Project. Under the conditions that favour it least, it costs 1.81 eV more. Where the energy is below zero, the defect would form until it had moved the Fermi level.", "At a charge of 0 the defect can capture an electron from the conduction-band bottom, which frees 3.09 eV. Its luminescence isn't settled, since its levels aren't, so these numbers are only for information. The atoms then move, by 5.1 amu^½ Å in mass-weighted distance, and give 1.36 eV to phonons, so the emission peaks at 1.73 eV. Of that relaxation, 0.37 eV is the correction for the cell's size, mostly for the ions' polarisation beyond it. The motion and its forces are only those within the cell. By the forces that set off that motion, the phonons' mean energy is 48 meV, and so the Huang–Rhys factor is 29. That makes the band 0.60 eV wide at half its height in the cold, and 0.70 eV at 300 K. The two states' parabolas cross 0.55 eV up, which is the classical barrier to capture without light. Any error in HSE06's gap passes into these energies.", "At a charge of +3 and +1 at least one starting structure didn't settle, or rearranged the whole cell, and is left out.", "The levels on the other sites are only for information, and are from r²SCAN's energies, counted from HSE06's valence-band top. On Ga4 it costs 0.03 eV more in mid-gap, and has (+3/+2) at 0.56 eV; (+2/0) at 0.71 eV; (0/−1) at 1.25 eV, though that isn't settled. On Ga2 it costs 0.18 eV more in mid-gap, and has (+2/+1) at 0.45 eV; (+1/0) unsettled at 0.89 eV; (0/−1) at 1.66 eV, though that isn't settled. On Ga4 the levels aren't settled, since at a charge of +1 a run didn't finish or didn't settle. On Ga2 the levels aren't settled, since at a charge of +3 a run didn't finish or didn't settle. So a lower state on another site may have been missed.", "This Sr has no valence electron left to give once the defect's charge is −1, so at +1 and +3 the further holes are on the host's atoms. Only the nearest neighbours are listed, so longer bonds may be left out. An element's sites are numbered in the order in which the structure lists them."], "on_the_method": {"known_error": "This sort of defect wasn't checked systematically, but donors' levels deeper than 0.1 eV were 0.4 eV from measured ones on average, and anion vacancies' 0.6 eV; formation energies were 0.5 eV off for Schottky and Frenkel pairs, nearly all in halides, and a like calculation of neutral oxygen vacancies was 0.8 eV off."}}, "run_times": {"this_property": ["Our DFT code, r²SCAN single point (56 atoms, 16 k-points): 11 s on 16 vCPUs (AMD EPYC).", "Our DFT code, HSE06 single point with band energies (56 atoms, 8 k-points, bands at 5 k-points): 5.8 min on 32 vCPUs (AMD EPYC).", "Our DFT code, r²SCAN single point with band energies (56 atoms, 36 k-points, bands at 4 k-points): 20 s on 16 vCPUs (AMD EPYC).", "Our DFT code, r²SCAN DFPT Γ-point phonons, permittivity and Born charges with their ground state (56 atoms, 16 k-points, further k-points of its own for the field's response): 9.4 min on 16 vCPUs (AMD EPYC).", "pydefect, finite-size charge corrections, 94 runs: 1 to 4 s each on 4 vCPUs, summing to 4.0 min.", "Its runs, timed or not, include those on the perfect crystal, and any on an element, but not those behind its hull of competing phases."]}}